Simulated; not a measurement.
{"formula": "InSiP3", "space_group": "Pnma", "property": "electric field gradients and quadrupole couplings", "method": {"name": "r²SCAN", "program": "dft", "known_error": "In our tests on 74 crystals, 83 quadrupole couplings of various elements lay typically 10% from the measured ones, and within 25% four times in five, though small ones can be far off."}, "notes": ["The gradients are for atoms at rest. Vzz is the tensor's principal value of largest size. A coupling is the size of eQVzz/h, for the isotope's tabulated quadrupole moment Q (Stone, IAEA, INDC(NDS)-0833, 2021). A site's number counts its element's sites in the structure's order.", "Spin–orbit coupling is left out, which can move the gradients at and beside In. In our tests it moved some heavy elements' by next to nothing, and Bi's in Bi₂Se₃ by over half."], "caution": "Some of these results are doubtful; see the notes after them.", "structure": {"cell": {"a": 6.124, "b": 10.182, "c": 6.58}, "sites": [["In", "4a", 0, 0, 0], ["Si", "4c", 0.0005, 0.25, 0.4199], ["P", "4c", 0.1296, 0.25, 0.1011], ["P", "8d", 0.0968, 0.0665, 0.5927]], "relaxed_in": "r²SCAN", "starting_structure": "a calculated one from the Alexandria database"}, "values": {"sites": {"In": {"Vzz_1e21_V_per_m2": -10.6, "asymmetry": 0.62, "Vzz_axis": "towards a neighbouring P", "isotope": "115In", "quadrupole_coupling_size_MHz": 198, "highest_NQR_line_MHz": 31.9}, "Si": {"Vzz_1e21_V_per_m2": 0.57, "asymmetry": 0.32}, "P1": {"Vzz_1e21_V_per_m2": 4.3, "asymmetry": 0.25}, "P2": {"Vzz_1e21_V_per_m2": 5.77, "asymmetry": 0.93}}}, "ground_state": {"method": "r²SCAN", "program": "dft", "energy_above_hull_meV_per_atom": 19, "magnetic_order": "none"}, "notes_on_the_results": {"notes": ["By Löwdin's projections, In's p orbital along the axis of Vzz holds 0.61 electrons, and the two across it 0.56 each on average. These counts move charge from anions to cations, so they compare only between sites with like neighbours, and to about 0.03 electron. In our tests an imbalance of under 0.2 electron followed the gradient poorly.", "Where the asymmetry is near 1, Vzz's sign and axis say little.", "The remaining notes are on the crystal's structure and ground state.", "In r²SCAN, a gap as narrow as this crystal's is often half the real one, or less."]}, "run_times": {"this_property": ["r²SCAN single point with electric field gradients (20 atoms, 90 k-points): 22 s on 4 vCPUs (AMD EPYC).", "r²SCAN single point (20 atoms, 90 k-points): 23 s on 4 vCPUs (AMD EPYC).", "Together these used 3.0 vCPU-minutes."]}}